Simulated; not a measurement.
{"formula": "Ag5In2O6", "space_group": "P-31m", "property": "Bader charges", "method": {"name": "r²SCAN, with Bader's analysis of the density", "program": "our DFT code", "known_error": "In our tests on over 100 crystals, our DFT code's and VASP's mean charges of an element differed by 0.01 e in the median, and by about 0.3 e at most, in perchlorates, where our DFT code's match a calculation with all the electrons."}, "notes": ["A Bader charge is not an oxidation state: in a salt it's usually smaller, and in an alloy it also counts how the atoms share the space.", "Our own script averages the atoms' charges, and gives any maximum of the density on a bond between two like atoms of a non-metal or metalloid to those atoms.", "Electrons between the atoms, as in an electride, count as an atom's unless the density has a maximum there."], "caution": "The crystal's structure or ground state is in some doubt; see the notes after the results.", "values": {"mean_charges_e": {"Ag": 0.58, "In": 1.97, "O": -1.14}, "mean_basin_volumes_Å3": {"Ag": 17.5, "In": 11.6, "O": 12.2}}, "structure": {"cell": {"a": 5.821, "c": 6.263}, "sites": [["Ag", "2e", 0, 0, 0.2337], ["Ag", "3f", 0.5, 0, 0], ["In", "2d", "1/3", "2/3", 0.5], ["O", "6k", 0.3816, 0, 0.3095]], "relaxed_in": "r²SCAN", "starting_structure": "a calculated one from the Open Quantum Materials Database"}, "ground_state": {"method": "r²SCAN", "program": "our DFT code", "energy_above_hull_meV_per_atom": 26, "magnetic_order": "none"}, "notes_on_the_results": {"notes": ["The remaining notes are on the crystal's structure and ground state.", "By the formula's charges, there are holes on its Ag or its anions, which r²SCAN may spread too far. So the real crystal may have moments or a gap, as most other salts with such holes do in our calculations."]}, "run_times": {"this_property": ["Our DFT code, r²SCAN single point with Bader charges (13 atoms, 648 k-points): 11 s on 16 vCPUs (AMD EPYC)."]}}